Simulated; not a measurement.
{"formula": "BiMg30VO32", "space_group": "P4/mmm", "property": "electric field gradients and quadrupole couplings", "method": {"name": "r²SCAN+U (U = 1 eV on V)", "program": "dft", "known_error": "In our tests on 74 crystals, none a known magnet or with a U, 83 quadrupole couplings lay typically 10% from the measured ones, but small ones can be far off, and in four salts with nearly degenerate d orbitals Fe's Mössbauer splittings were mostly 1.6 to 3 times too large."}, "notes": ["The gradients are for atoms at rest. Vzz is the tensor's principal value of largest size. A coupling is the size of eQVzz/h, for the isotope's tabulated quadrupole moment Q (Stone, IAEA, INDC(NDS)-0833, 2021, and for Bi arXiv:2503.19488). A site's number counts its element's sites in the structure's order. The gradients are calculated with harder PAW data than usual, which can change the gradients at elements other than Bi by about a tenth.", "Spin–orbit coupling is left out, which can move the gradients at and beside Bi. In our tests it moved some heavy elements' by next to nothing, and Bi's in Bi₂Se₃ by over half.", "The gradients are those of the magnetic state, whose order, uneven filling of the orbitals or slight distortion can give a site a gradient or an asymmetry that the structure's symmetry forbids. Where it makes a site's atoms differ, the largest is given. An NQR line leaves out the hyperfine field of that order, which would split it.", "The remaining notes are on the crystal's structure and ground state.", "The ground state's band edges weren't searched for again with spin–orbit coupling, so its gap with that may be too wide. The ground state's two gaps alone don't show whether spin–orbit coupling has inverted the bands.", "In our tests on oxides, the gap in r²SCAN with a U missed measured ones by 0.5 eV on average, and was about as often too wide as too narrow.", "With spin–orbit coupling a gap in r²SCAN+U is usually too narrow, unless the bands are inverted, so it needn't be nearer the real one than the gap without.", "r²SCAN+U can choose the wrong magnetic order, or give one to a crystal that really has none."], "caution": "Some of these results are doubtful; see the notes after them.", "structure": {"cell": {"a": 8.486, "c": 8.625}, "sites": [["Bi", "1a", 0, 0, 0], ["Mg", "1b", 0, 0, 0.5], ["Mg", "1d", 0.5, 0.5, 0.5], ["Mg", "2e", 0, 0.5, 0.5], ["Mg", "2f", 0, 0.5, 0], ["Mg", "4j", 0.2557, 0.2557, 0], ["Mg", "4k", 0.2507, 0.2507, 0.5], ["Mg", "8s", 0.2532, 0, 0.2572], ["Mg", "8t", 0.2497, 0.5, 0.2514], ["V", "1c", 0.5, 0.5, 0], ["O", "2g", 0, 0, 0.2843], ["O", "2h", 0.5, 0.5, 0.2537], ["O", "4i", 0, 0.5, 0.2535], ["O", "4l", 0.2707, 0, 0], ["O", "4m", 0.2566, 0, 0.5], ["O", "4n", 0.248, 0.5, 0], ["O", "4o", 0.2513, 0.5, 0.5], ["O", "8r", 0.2503, 0.2503, 0.2492]], "relaxed_in": "r²SCAN+U (U = 1 eV on V)", "starting_structure": "a calculated one from the Materials Project"}, "values": {"sites": {"Bi": {"Vzz_1e21_V_per_m2": -165, "asymmetry": 0.0, "Vzz_axis": "along c (towards a neighbouring O)", "isotope": "209Bi", "quadrupole_coupling_size_MHz": 1681, "highest_NQR_line_MHz": 280}, "Mg1": {"Vzz_1e21_V_per_m2": -5.43, "asymmetry": 0.0, "isotope": "25Mg", "quadrupole_coupling_size_MHz": 26.1, "highest_NQR_line_MHz": 7.84}, "Mg2": {"Vzz_1e21_V_per_m2": 0.36, "asymmetry": 0.0, "isotope": "25Mg", "quadrupole_coupling_size_MHz": 1.75, "highest_NQR_line_MHz": 0.526}, "Mg3": {"Vzz_1e21_V_per_m2": -0.9, "asymmetry": 0.21, "isotope": "25Mg", "quadrupole_coupling_size_MHz": 4.35, "highest_NQR_line_MHz": 1.29}, "Mg4": {"Vzz_1e21_V_per_m2": -2.63, "asymmetry": 0.38, "isotope": "25Mg", "quadrupole_coupling_size_MHz": 12.7, "highest_NQR_line_MHz": 3.7}, "Mg5": {"Vzz_1e21_V_per_m2": -0.51, "asymmetry": 0.23, "isotope": "25Mg", "quadrupole_coupling_size_MHz": 2.45, "highest_NQR_line_MHz": 0.727}, "Mg6": {"Vzz_1e21_V_per_m2": 0.55, "asymmetry": 0.29, "isotope": "25Mg", "quadrupole_coupling_size_MHz": 2.67, "highest_NQR_line_MHz": 0.787}, "Mg7": {"Vzz_1e21_V_per_m2": 0.57, "asymmetry": 0.55, "isotope": "25Mg", "quadrupole_coupling_size_MHz": 2.72, "highest_NQR_line_MHz": 0.775}, "Mg8": {"Vzz_1e21_V_per_m2": 0.44, "asymmetry": 0.01, "isotope": "25Mg", "quadrupole_coupling_size_MHz": 2.13, "highest_NQR_line_MHz": 0.639}, "V": {"Vzz_1e21_V_per_m2": 1.54, "asymmetry": 0.0, "isotope": "51V", "quadrupole_coupling_size_MHz": 1.94, "highest_NQR_line_MHz": 0.416}, "O1": {"Vzz_1e21_V_per_m2": -4.15, "asymmetry": 0.0, "isotope": "17O", "quadrupole_coupling_size_MHz": 2.57, "highest_NQR_line_MHz": 0.771}, "O2": {"Vzz_1e21_V_per_m2": 1.09, "asymmetry": 0.0, "isotope": "17O", "quadrupole_coupling_size_MHz": 0.676, "highest_NQR_line_MHz": 0.203}, "O3": {"Vzz_1e21_V_per_m2": 0.47, "asymmetry": 0.02, "isotope": "17O", "quadrupole_coupling_size_MHz": 0.289, "highest_NQR_line_MHz": 0.087}, "O4": {"Vzz_1e21_V_per_m2": -0.87, "asymmetry": 0.05, "isotope": "17O", "quadrupole_coupling_size_MHz": 0.538, "highest_NQR_line_MHz": 0.161}, "O5": {"Vzz_1e21_V_per_m2": 0.98, "asymmetry": 0.71, "isotope": "17O", "quadrupole_coupling_size_MHz": 0.604, "highest_NQR_line_MHz": 0.168}, "O6": {"Vzz_1e21_V_per_m2": -0.86, "asymmetry": 0.56, "isotope": "17O", "quadrupole_coupling_size_MHz": 0.532, "highest_NQR_line_MHz": 0.151}, "O7": {"Vzz_1e21_V_per_m2": -0.39, "asymmetry": 0.86, "isotope": "17O", "quadrupole_coupling_size_MHz": 0.244, "highest_NQR_line_MHz": 0.066}, "O8": {"Vzz_1e21_V_per_m2": 0.32, "asymmetry": 0.47, "isotope": "17O", "quadrupole_coupling_size_MHz": 0.2, "highest_NQR_line_MHz": 0.058}}}, "ground_state": {"method": "r²SCAN+U", "program": "dft", "energy_above_hull_meV_per_atom": 117, "magnetic_order": "antiferromagnetic"}, "notes_on_the_results": {"notes": ["By Löwdin's projections, Bi's p orbital along the axis of Vzz holds 1.20 electrons, and the two across it 0.59 each on average. These counts move charge from anions to cations, so they compare only between sites with like neighbours, and to about 0.03 electron. In our tests such counts followed large changes of a gradient, but not always those of about 10%.", "Where the asymmetry is near 1, Vzz's sign and axis say little."]}, "run_times": {"this_property": ["r²SCAN+U single point with electric field gradients (128 atoms, 36 k-points, spin-polarised, 800 eV cutoff): 5.2 min on 32 vCPUs (AMD EPYC).", "r²SCAN+U single point (128 atoms, 36 k-points, spin-polarised): 5.8 min on 16 vCPUs (Intel Xeon).", "Together these used 4.3 vCPU-hours."]}}